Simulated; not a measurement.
{"formula": "LiMoP2O7", "space_group": "P2_1", "property": "dielectric response", "method": {"name": "r²SCAN+U (U = 2.7 eV on Mo) finite displacements for the vibrations and the Born charges, by forces and Berry phases, and HSE06 perturbation theory for the electronic permittivity, at 0 K, in its magnetic order", "program": "dft", "known_error": "In our tests of this method on magnetic insulators in which HSE06 gave a value, most of them with a U, the electronic permittivity was typically 5% from the measured one (12 crystals, whose mean errors reached 10%), and the static one typically 7% (15, many measured at room temperature, whose mean errors reached 21%), but no tested crystal had a moment on a 4d or 5d metal."}, "notes": ["Perturbation theory here doesn't take r²SCAN with spin, so the electronic permittivity is HSE06's, on the same structure.", "The indices and the reflectance, at normal incidence, hold well below the gap and above the vibrations, and the polarisability is by Clausius and Mossotti's relation. A single permittivity is a mean over directions, and the single index and the reflectance follow from the mean electronic permittivity. The principal indices are listed lowest first, and the birefringence is their spread.", "Tensors have x along a and y in the plane of a and b, and a Born tensor is that of the atom at its site's listed position, with a row for each direction of the field. An element's sites are numbered in the structure's order.", "The listed frequencies are harmonic, at Γ and transverse, with each degenerate set given once. Stability away from Γ wasn't calculated.", "The static permittivity is for a cell that keeps its shape, so it leaves out any part from a piezoelectric strain.", "The remaining notes are on the crystal's structure and ground state.", "The gap in r²SCAN+U may be too narrow, but a U on Mo or W can also open a gap in a crystal that is really a metal.", "r²SCAN+U can choose the wrong magnetic order, or give one to a crystal that really has none."], "caution": "The crystal's structure or ground state is in some doubt; see the notes after the results.", "structure": {"cell": {"a": 4.908, "b": 8.441, "c": 7.082, "beta": 109.04}, "sites": [["Li", "2a", 0.1858, 0, 0.1679], ["Mo", "2a", 0.2105, 0.6446, 0.225], ["P", "2a", 0.2074, 0.9315, 0.5795], ["P", "2a", 0.406, 0.3229, 0.034], ["O", "2a", 0.0582, 0.4617, 0.3636], ["O", "2a", 0.1388, 0.8487, 0.379], ["O", "2a", 0.2099, 0.1784, 0.9943], ["O", "2a", 0.237, 0.4773, 0.0093], ["O", "2a", 0.3808, 0.0811, 0.5831], ["O", "2a", 0.391, 0.826, 0.0883], ["O", "2a", 0.4054, 0.8046, 0.7361]], "relaxed_in": "r²SCAN+U (U = 2.7 eV on Mo)", "starting_structure": "a measured one from the Crystallography Open Database"}, "values": {"static_permittivity": 5.71, "electronic_permittivity": 2.77, "ionic_permittivity": 2.94, "refractive_index": 1.66, "principal_refractive_indices": [1.638, 1.669, 1.686], "birefringence": 0.047, "reflectance_below_the_gap": 0.062, "electronic_polarisability_Å3_per_formula_unit": 12.3, "static_permittivity_tensor": [[5.78, 0, 0.05], [0, 5.41, 0], [0.05, 0, 5.92]], "electronic_permittivity_tensor": [[2.83, 0, -0.05], [0, 2.79, 0], [-0.05, 0, 2.7]], "born_charges_e": [{"site": "Li", "mean": 1.12, "tensor": [[1.01, -0.03, 0.03], [0.05, 1.16, -0.12], [-0.01, -0.13, 1.19]]}, {"site": "Mo", "mean": 3.46, "tensor": [[3.63, 0.24, -0.1], [-0.4, 3.69, -0.13], [-0.11, 0.08, 3.05]]}, {"site": "P1", "mean": 3.88, "tensor": [[4.02, 0.22, -0.24], [-0.4, 3.54, 0.77], [0.04, 0.31, 4.07]]}, {"site": "P2", "mean": 3.78, "tensor": [[4.03, 0.19, -0.01], [-0.38, 3.73, 0.74], [-0.2, 0.77, 3.58]]}, {"site": "O1", "mean": -1.73, "tensor": [[-2.55, -0.73, 0.69], [-0.82, -1.45, 0.52], [0.53, 0.4, -1.2]]}, {"site": "O2", "mean": -1.85, "tensor": [[-1.07, 0.23, 0.33], [0.35, -1.97, -1.19], [0.33, -1.12, -2.5]]}, {"site": "O3", "mean": -1.72, "tensor": [[-1.96, -0.72, -0.57], [-0.69, -1.83, -0.37], [-0.61, -0.49, -1.37]]}, {"site": "O4", "mean": -1.74, "tensor": [[-1.51, 0.7, 0.11], [0.79, -2.34, -0.51], [0.18, -0.68, -1.36]]}, {"site": "O5", "mean": -1.68, "tensor": [[-2.03, -0.83, -0.47], [-0.75, -1.69, -0.4], [-0.47, -0.33, -1.33]]}, {"site": "O6", "mean": -1.75, "tensor": [[-2.3, -0.32, 0.85], [-0.56, -1.49, 0.52], [0.93, 0.42, -1.47]]}, {"site": "O7", "mean": -1.76, "tensor": [[-1.27, 0.25, -0.63], [0.25, -1.35, 0.6], [-0.61, 0.57, -2.65]]}], "infrared_active_frequencies_cm-1": [89, 104, 118, 141, 149, 150, 164, 168, 183, 184, 187, 198, 203, 224, 239, 256, 265, 267, 289, 308, 313, 323, 331, 344, 351, 376, 383, 385, 387, 413, 419, 423, 450, 454, 460, 502, 503, 529, 535, 542, 544, 557, 567, 581, 603, 612, 627, 749, 770, 939, 945, 1026, 1028, 1067, 1071, 1081, 1085, 1088, 1104, 1108, 1128, 1130, 1212], "permittivity_that_each_adds": [0.03, 0.04, 0.04, 0.02, 0.03, 0.0, 0.0, 0.02, 0.01, 0.02, 0.01, 0.0, 0.08, 0.02, 0.14, 0.0, 0.05, 0.05, 0.25, 0.0, 0.07, 0.05, 0.01, 0.04, 0.44, 0.07, 0.2, 0.01, 0.0, 0.01, 0.02, 0.02, 0.11, 0.01, 0.0, 0.01, 0.01, 0.02, 0.0, 0.12, 0.01, 0.0, 0.06, 0.04, 0.1, 0.01, 0.0, 0.02, 0.0, 0.01, 0.15, 0.0, 0.0, 0.16, 0.03, 0.01, 0.11, 0.0, 0.14, 0.02, 0.02, 0.02, 0.01], "other_optical_frequencies_cm-1": [], "highest_polar_longitudinal_frequency_cm-1": 1249}, "ground_state": {"method": "r²SCAN+U", "program": "dft", "energy_above_hull_meV_per_atom": 0, "magnetic_order": "ferromagnetic", "kind_of_order_is_decided_in_this_method": false}, "notes_on_the_results": {"notes": ["Of the 2.94 that the ions add to the mean permittivity, 0.44 comes from the vibration at 351 cm⁻¹ (kinetic energy 50% O, 23% Li and 18% Mo) and 0.25 from that at 289 cm⁻¹ (46% O, 24% Mo and 21% Li). The lowest vibration that adds 0.1 or more is at 239 cm⁻¹ (52% O and 39% Mo), and adds 0.14. The polar vibrations' mean frequency, weighted by what each adds and taken over inverse squares, is 348 cm⁻¹. That leaves out those under 141 cm⁻¹, which together add only 0.10.", "The lowest optical vibration's kinetic energy is 58% O and 29% P, and the highest one's 59% O and 41% P.", "For comparison, the crystal was relaxed again and calculated wholly in PBEsol, with a U of 4.38 eV on Mo. Its volume there is 0.4% larger. Its gap on the k-mesh is then 3.95 eV. That gives a mean electronic permittivity of 2.94 and a static one of 5.93, with the lowest vibration at 88 cm⁻¹. That relaxation, and any run in PBEsol with phonons or Berry phases, count in this record's times, but not in its values.", "The remaining notes are on the crystal's structure and ground state.", "The magnetic order is undecided, since the lowest states are too close to rank with confidence.", "The gap depends on the order: in r²SCAN+U and on the same k-points, another state, with opposed spins and no net moment, has a gap that is 0.19 eV wider."]}, "run_times": {"this_property": ["r²SCAN+U finite-difference Γ-point phonons with their ground state (22 atoms, 40 k-points, spin-polarised): 3.9 min on 16 vCPUs (AMD EPYC).", "r²SCAN+U single point with Berry-phase polarisation, 67 runs (22 atoms, 60 k-points, spin-polarised): 8 to 43 s each on 16 vCPUs, summing to 23 min.", "HSE06 single point (22 atoms, 12 k-points, spin-polarised): 52 s on 16 vCPUs (Intel Xeon).", "HSE06 DFPT permittivity and Born charges with their ground state (22 atoms, 12 k-points, further k-points of its own for the field's response, spin-polarised): 6.0 min on 16 vCPUs (Intel Xeon).", "PBEsol+U single point (22 atoms, 40 k-points, spin-polarised): 44 s on 4 vCPUs (Intel Xeon).", "PBEsol+U single point (22 atoms, 144 k-points, spin-polarised): 28 s on 16 vCPUs (Intel Xeon).", "PBEsol+U relaxation (22 atoms, 40 k-points, spin-polarised, 7 steps): 11 s on 16 vCPUs (AMD EPYC).", "PBEsol+U single point with band energies, 2 runs (22 atoms, 144 k-points, spin-polarised): 43 s (bands at 36 k-points) and 94 s (bands at 88 k-points) on 16 vCPUs (Intel Xeon).", "PBEsol+U DFPT Γ-point phonons, permittivity and Born charges with their ground state (22 atoms, 40 k-points, further k-points of its own for the field's response, spin-polarised): 3.6 min on 16 vCPUs (Intel Xeon).", "Together these used 11 vCPU-hours."]}}